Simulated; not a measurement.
{"formula": "MnZrTe3", "space_group": "P2_1/m", "property": "infrared spectrum", "method": {"name": "r²SCAN+U+rVV10 (U = 1.7 eV on Mn), from the harmonic vibrations at Γ and the Born charges, with those charges from Berry phases, and with the electronic permittivity in PBEsol+U (U = 3.9 eV on Mn)", "program": "dft", "known_error": "In our tests of r²SCAN on 200 measured infrared and Raman lines of 41 crystals, half of the frequencies were within 1.6% and nine in ten within 7%, soft ones worst, but no intensity was compared with a measurement; none of those tests was on a magnet or was in r²SCAN+U+rVV10."}, "notes": ["By symmetry, the optical modes are 10Ag + 5Bg, seen in Raman spectra alone; and 4Au + 8Bu, seen in infrared spectra alone.", "Only a few kinds of bond are examined in naming a mode's motion, so it may also stretch others.", "The lines are at their harmonic, transverse frequencies. Stability away from Γ wasn't calculated. Intensities are areas, averaged over directions and for a mole of the formula as it's written. A relative one has the largest as 100, and is null where symmetry forbids the line. Brackets give the direction of the field that is absorbed. Only the main shares of the kinetic energy are given.", "The remaining notes are on the crystal's structure and ground state.", "The ground state's band edges weren't searched for again with spin–orbit coupling, so its gap with that may be too wide. The ground state's two gaps alone don't show whether spin–orbit coupling has inverted the bands.", "r²SCAN+rVV10 can choose the wrong magnetic order, or give one to a crystal that really has none."], "caution": "Some of these results are doubtful; see the notes after them.", "structure": {"cell": {"a": 8.147, "b": 4.012, "c": 8.221, "beta": 96.16}, "sites": [["Mn", "2e", 0.1325, 0.25, 0.1629], ["Zr", "2e", 0.6196, 0.25, 0.2661], ["Te", "2e", 0.1133, 0.25, 0.8137], ["Te", "2e", 0.3201, 0.25, 0.4683], ["Te", "2e", 0.6234, 0.25, 0.8926]], "relaxed_in": "r²SCAN+rVV10", "starting_structure": "a calculated one from the Alexandria database"}, "values": {"infrared_active_lines": 12, "strongest_line_cm-1": null}, "ground_state": {"method": "r²SCAN+rVV10", "program": "dft", "energy_above_hull_meV_per_atom": 86, "magnetic_order": "antiferromagnetic"}, "notes_on_the_results": {"notes": ["Those differ slightly, which adds to the error of any difference between the runs, and can by itself fail a check.", "In r²SCAN+rVV10 the gap is under 0.3 eV, so the crystal was relaxed again in r²SCAN+U+rVV10, with a U of 1.7 eV on Mn. These results are for that crystal, and the structure that is given is the one from which it began. The new cell is 1.7% larger, and its gap on the k-mesh is 0.36 eV. HSE06 gave no electronic permittivity. The response to a field didn't converge with the k-points of our usual mesh, and no finer one was run. So PBEsol stood in for HSE06, with a U of 3.9 eV on Mn. In our tests PBEsol+U's value was 8 to 34% above HSE06's in seven magnets, and 81% in one with a narrow gap, so it doesn't compare well with another crystal's in HSE06. In r²SCAN+U+rVV10 the least direct gap is only 0.30 eV, just under our limit of 0.3 eV, below which the response to a field may not be converged. In PBEsol+U the gap is only 0.06 eV, under our limit of 0.1 eV, below which the response to a field may not be converged. So the spectrum's numbers are only as calculated, and none but the number of lines counts as a value.", "The Born charges, as means over directions and each element's atoms, are 3.06 for Mn, 3.19 for Zr and −2.08 for Te. A line's dipole needn't follow from the mean Born charges, since their principal values run from 2.43 to 3.93 for Mn, from 2.07 to 4.76 for Zr and from −3.98 to −0.52 for Te.", "The highest longitudinal wave lies at 207 cm⁻¹.", "Spin–orbit coupling more than halves the gap in r²SCAN+rVV10, so these values, which leave it out, may be far off.", "The remaining notes are on the crystal's structure and ground state.", "Calculated moments can open a gap as narrow as this crystal's in one that is really a metal, as r²SCAN's do in TaSe₂, though a real gap may also be wider."]}, "run_times": {"this_property": ["r²SCAN+U+rVV10 single point, 3 runs (20 atoms, spin-polarised): from 17 s (20 k-points) to 39 s (96 k-points) on 16 vCPUs (Intel Xeon), summing to 79 s.", "r²SCAN+U+rVV10 single point, 2 runs (20 atoms, 12 k-points, spin-polarised, light settings): 26 to 37 s each on 4 vCPUs (Intel Xeon).", "r²SCAN+U+rVV10 relaxation (20 atoms, 48 k-points, spin-polarised, 6 steps): 36 s on 16 vCPUs (Intel Xeon).", "r²SCAN+U+rVV10 search for the lowest filling of the orbitals (20 atoms, 6 k-points, spin-polarised, light settings): 74 s on 4 vCPUs (Intel Xeon).", "r²SCAN+U+rVV10 single point with band energies, 3 runs (20 atoms, 84 k-points, spin-polarised): from 28 s (bands at 20 k-points) to 99 s (bands at 92 k-points) on 16 vCPUs (Intel Xeon), summing to 2.8 min.", "r²SCAN+U+rVV10 finite-difference Γ-point phonons with their ground state (20 atoms, 84 k-points, spin-polarised): 23 min on 16 vCPUs (Intel Xeon).", "r²SCAN+U+rVV10 single point with Berry-phase polarisation, 21 runs (20 atoms, 108 k-points, spin-polarised): 35 s to 5.1 min each on 16 vCPUs (Intel Xeon), summing to 48 min.", "HSE06 single point (20 atoms, 20 k-points, spin-polarised): 24 min on 16 vCPUs (Intel Xeon).", "HSE06 DFPT permittivity and Born charges with their ground state (20 atoms, 20 k-points, spin-polarised): 2.4 h on 32 vCPUs (Intel Xeon).", "PBEsol+U single point, 4 runs (20 atoms, spin-polarised): from 26 s (12 k-points, light settings) to 34 s (20 k-points) on 4 vCPUs (Intel Xeon), summing to 1.9 min.", "PBEsol+U single point (20 atoms, 84 k-points, spin-polarised): 25 s on 16 vCPUs (Intel Xeon).", "PBEsol+U search for the lowest filling of the orbitals, 2 runs (20 atoms, 6 k-points, spin-polarised, light settings): 25 to 39 s each on 4 vCPUs (Intel Xeon).", "PBEsol+U single point with band energies, 3 runs (20 atoms, 84 k-points, spin-polarised): from 25 s (bands at 32 k-points) to 45 s (bands at 91 k-points) on 16 vCPUs, summing to 1.9 min.", "PBEsol+U DFPT permittivity and Born charges with their ground state (20 atoms, 84 k-points, spin-polarised): 45 min on 32 vCPUs (Intel Xeon).", "PBEsol+U DFPT permittivity and Born charges with their ground state (20 atoms, 288 k-points, further k-points of its own for the field's response, spin-polarised): 37 min on 16 vCPUs (Intel Xeon).", "Together these used 138 vCPU-hours."]}}